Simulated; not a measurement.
{"material": "amorphous Ta₆₂B₂₆N₆Nb₆", "nominal_atomic_percent": {"B": 26.0, "N": 6.0, "Nb": 6.0, "Ta": 62.0}, "how_its_cells_were_made": "The learned potential PET-MAD-S 1.6 cooled 6 melts of about 100 atoms (starting temperature 4500 K) at 120 K/ps, with its pressure corrected to DFT's, to 45% of their starting temperature, and then to 300 K in a few ps. VASP, in r²SCAN at one k-point, without spin, then relaxed each glass's atoms and volume at 0 K. Springs keep nitrogen atoms from pairing while a cell is hot, so a real melt might lose that nitrogen as gas. So fast a quench leaves more disorder than a real glass has, and the composition may really crystallise or unmix.", "cell": "Number 3 of 6. One cell's values scatter about the glass's.", "atoms_in_the_cell": {"B": 26, "N": 6, "Nb": 6, "Ta": 62}, "structure": {"method": "A learned potential's quench, relaxed in r²SCAN by VASP.", "cubic_cell_side_angstrom": 11.311, "positions_angstrom": {"B": [[10.74, 6.26, 3.06], [4.16, 7.18, 8.04], [2.15, 7.62, 0.52], [2.93, 4.73, 8.62], [0.75, 8.61, 8.88], [3.33, 2.74, 0.46], [0.49, 5.45, 9.65], [2.82, 7.45, 2.26], [6.23, 6.84, 10.9], [0.64, 10.36, 8.57], [11.2, 3.08, 5.89], [7.95, 6.54, 6.23], [5.66, 3.12, 9.62], [8.58, 1.31, 3.18], [5.12, 11.23, 1.71], [3.1, 10.35, 5.83], [4.49, 7.91, 2.74], [4.19, 2.63, 3.94], [7.59, 4.89, 5.93], [9.58, 11.2, 2.72], [8.48, 0.26, 8.52], [9.04, 3.63, 0.09], [10.2, 7.6, 3.89], [3.5, 8.65, 10.93], [0.82, 2.08, 8.9], [4.54, 3.83, 10.97]], "N": [[3.69, 1.38, 7.64], [6.09, 0.3, 5.06], [5.14, 10.07, 7.99], [0.34, 11.15, 5.62], [4.25, 5.02, 5.7], [6.94, 9.57, 3.07]], "Nb": [[4.98, 10.24, 3.83], [0.49, 8.16, 2.17], [1.21, 2.78, 2.03], [7.87, 7.04, 8.58], [7.8, 3.49, 2.2], [7.19, 3.85, 7.9]], "Ta": [[9.96, 1.81, 1.32], [8.34, 7.6, 11.26], [8.58, 2.88, 5.05], [2.42, 7.1, 9.41], [9.47, 4.96, 9.46], [1.1, 9.27, 6.62], [7.47, 11.29, 1.6], [11.14, 6.85, 7.88], [8.02, 2.09, 10.1], [10.55, 0.52, 9.74], [4.26, 3.47, 7.12], [4.23, 1.11, 5.6], [4.47, 3.95, 2.08], [5.75, 6.27, 6.65], [6.57, 6.16, 2.14], [3.14, 9.69, 1.73], [2.11, 3.35, 4.69], [1.29, 9.64, 10.79], [6.33, 7.86, 4.38], [5.65, 0.76, 8.69], [1.56, 5.59, 2.34], [0.47, 6.56, 5.07], [10.79, 9.74, 4.19], [3.23, 2.51, 9.4], [10.77, 4.09, 3.71], [9.33, 8.23, 5.97], [7.19, 1.28, 6.61], [7.46, 10.45, 10.3], [6.15, 1.63, 3.4], [2.58, 8.4, 4.33], [2.82, 6.14, 6.67], [0.98, 4.15, 7.83], [4.38, 8.78, 6.59], [8.64, 8.51, 2.58], [7.99, 10.75, 4.51], [5.92, 4.09, 4.69], [10.78, 1.32, 4.27], [3.09, 10.77, 8.29], [7.22, 9.75, 7.49], [1.34, 1.26, 6.84], [9.86, 9.25, 8.85], [4.32, 10.85, 10.87], [4.94, 5.41, 9.23], [3.45, 1.23, 2.28], [9.88, 11.06, 6.73], [0.58, 11.16, 1.88], [9.76, 5.0, 6.55], [2.3, 4.73, 11.01], [5.6, 1.87, 0.31], [9.88, 2.38, 7.79], [11.22, 3.27, 10.52], [5.9, 8.88, 1.17], [11.17, 7.29, 10.79], [1.76, 1.06, 11.05], [4.2, 6.54, 0.65], [9.7, 5.39, 1.26], [1.95, 11.22, 4.2], [6.89, 4.61, 11.13], [3.92, 6.04, 3.89], [9.77, 10.02, 0.46], [8.55, 5.9, 4.07], [5.3, 8.41, 9.47]]}}, "density": {"method": "The volume that VASP's r²SCAN gave after the learned potential's quench.", "known_error": "Against 31 measured amorphous metals it was 3% high on average, and its root-mean-square error in a change was 9%.", "g_per_cm3": 13.9}, "resistivity": {"method": "Calculated by the Kubo–Greenwood formula, in r²SCAN without spin, by our plane-wave PAW DFT code, at 500 eV on a shifted 3×3×3 mesh. The formula's delta function is broadened to a half-width of 0.1 eV at 1/e of its height. The conductivity is averaged over the axes. The structure is VASP's relaxed one, with no thermal motion, so the temperature enters only by the Fermi function. Spin–orbit coupling, localisation beyond the cell, and a real sample's impurities, voids and surfaces are left out.", "known_error": "It narrowly missed our bar on 93 measured amorphous metals with under 40% of Mn, Fe and Co. It was about 10% low on average, and the root-mean-square error of the logarithm was 26% (32% among films), against 53% for one constant. By a split made afterwards, the 71 that are based on transition metals give 21% against 28%, with 83% of clearly different pairs in the right order, where our bar is 85%. All ten that measure over 300 µΩ cm came out at 0.4 to 0.7 of that. Only one of the 93 held nitrogen, and none was a boride or phosphide of an early transition metal.", "at_300_k_microohm_cm": 186.0, "at_other_broadenings_microohm_cm": {"0.05 eV": 199.0, "0.2 eV": 186.0, "0.4 eV": 179.0}, "notes_on_the_results": {"cautions": ["Among the checked alloys that were calculated at 100 to 200 µΩ cm, one constant did as well as this method (22%), so a small difference from another such alloy may not be real."]}}, "density_of_states": {"method": "Our sums over the same levels, in r²SCAN without spin, by our plane-wave PAW DFT code, each broadened by exp(−x²/s²) with s = 0.15 eV, and counting both spins.", "known_error": "It wasn't checked against measurements. A measured Sommerfeld coefficient is larger than the bare one, by the electrons' coupling to vibrations and spins.", "at_the_fermi_level_per_ev_and_atom": 0.5}, "run_times": ["r²SCAN ground state and Kubo–Greenwood sums in our DFT code (100 atoms): 204 s on 16 vCPUs (AMD EPYC)."]}